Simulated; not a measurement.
{"formula": "Ca2Pt2Ge3", "space_group": "Cmcm", "property": "optical response and colour of a metal", "method": {"name": "r²SCAN", "program": "dft", "known_error": "In our tests on 21 metals, its reflectance near 633 nm missed the measured one by 4 percentage points in the median, but by 19 to 28 in copper, TiN and AuAl₂, and in an earlier test by 38 in VN."}, "notes": ["The spectrum is that of independent particles, without local fields or spin–orbit coupling. The free electrons' damping isn't calculated, but taken as 0.1 eV. The transitions between bands are smeared by 0.1 eV, and their lifetimes, which would smooth peaks and dips, are left out.", "A reflectance is a flat surface's at normal incidence, and the colour is that of its mirror reflection in daylight. They and ε are means over polarisations. The film is free-standing and has that mean ε, and the sunlight is AM1.5G. The sphere is far smaller than the wavelength, and a value for a range is a mean over photon energy.", "The lowest plasmon is taken as the first energy at which ε₁ rises through zero with an ε₂ under 2, or under 5 if that zero is sharp. The strongest peak of energy loss can lie far higher. Over 8 eV ε₁ often grazes zero, so the plasmon can be many eV wide, and another zero could have counted. Its energy hasn't been tested against measurement."], "values": {"unscreened_plasma_energy_of_free_electrons_eV": 3.11, "least_unscreened_plasma_energy_over_polarisations_eV": 2.51, "polarisation_of_plasmon_and_onset": "along a", "lowest_plasmon_eV": 14.26, "interband_onset_eV": null, "reflectance_percent": {"450 nm": 46, "550 nm": 46, "633 nm": 44, "650 nm": 44}, "permittivity_at_633_nm": {"ε1": 9.2, "ε2": 16}, "interband_ε2": {"0.5 eV": 24, "0.75 eV": 18, "1 eV": 16, "1.25 eV": 16, "1.5 eV": 16, "2 eV": 16, "3 eV": 14, "5 eV": 7.6}, "colour_CIELAB": {"L*": 73, "a*": 0, "b*": -1, "C*": 1}, "sunlight_absorbed_by_an_opaque_piece_percent": 53, "daylight_through_a_10_nm_film_percent": 26, "width_of_hyperbolic_range_eV": 0.0, "absorption_of_a_small_sphere_in_water_um2_per_um3": {"400 to 700 nm": 12, "700 to 1350 nm": 6.0}, "mean_interband_ε2_from_800_to_2500_nm": 17}, "structure": {"cell": {"a": 4.267, "b": 17.901, "c": 7.143}, "sites": [["Ca", "4c", 0, 0.0625, 0.25], ["Ca", "4c", 0, 0.8445, 0.25], ["Pt", "8f", 0, 0.3093, 0.5502], ["Ge", "4c", 0, 0.2305, 0.25], ["Ge", "8f", 0, 0.4392, 0.0748]], "relaxed_in": "r²SCAN", "starting_structure": "a calculated one from the Alexandria database"}, "ground_state": {"method": "r²SCAN", "program": "dft", "energy_above_hull_meV_per_atom": 72, "magnetic_order": "none"}, "notes_on_the_results": {"notes": ["The free electrons' plasma energy is 3.11 eV (3.7 along a, 2.5 along b and 3.0 along c). The plasmon is given for light polarised along a, where the crystal conducts best. That polarisation's ε₁ first rises through zero at 1.02 eV, but with an ε₂ of 7.8 that is too damped to count as a plasmon. The lowest zero that is sharp, or has little loss, is the plasmon at 14.26 eV.", "For light polarised along a, the ε₂ of the transitions between bands is already over 1 at 0.3 eV, the lowest energy that is looked at, so no onset is given. A clear window, in which it stays under 1 just above the plasmon, is looked for only where the plasmon lies under 5 eV.", "At 633 nm, by axis, ε is 5.0 + 8.8i along a, 4.3 + 16i along b and 18 + 22i along c. Depending on the polarisation, it reflects 34% along a, 47% along b and 51% along c, a contrast of 17 points.", "Between 0.5 and 5 eV, a small sphere of it in water absorbs with its most prominent peak at 0.98 eV, where its cross-section for each volume is 7.1 μm² per μm³ and ε is −1.3 + 7.9i for the polarisation that absorbs most. By 5 eV that cross-section has risen further, to 60. The sphere's plasmon needs ε₁ near −3.5 and a small ε₂.", "From 3.05 eV to 6.89 eV, ε₁ is negative for one polarisation and positive for another, and that is the widest of several such stretches. But to count as hyperbolic it has to be larger in size than ε₂ in both, and no such range is 0.05 eV wide. Within that stretch it comes nearest at 3.36 eV, where ε is 3.0 + 10i along a, −0.65 + 13i along b and −3.5 + 14i along c."]}, "run_times": {"this_property": ["r²SCAN single point with independent-particle optics (14 atoms, 240 k-points, 120-point k-mesh for the optics, 219 bands, k·p interpolation between the k-points): 2.4 min on 4 vCPUs (AMD EPYC)."]}}